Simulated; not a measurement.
{"formula": "CuZnF5", "space_group": "P2_1/c", "property": "magnetic ground state among collinear orders", "method": {"name": "r²SCAN", "program": "dft", "known_error": "On insulators without a U in our tests, it told rightly whether a magnet has a net moment or is an antiferromagnet in 124 of 135, missed measured ordered moments by 0.4 μB on average, and gave an order to 9 of 22 that really have none. Its competing phases and elements may have used any of our builds. Put on one zero, their energies agreed within 0.13 meV per atom in nine of ten, but about one magnetic run in fifty ended in another state."}, "notes": ["The moments are spins alone, and a site's is that within a sphere whose radius is about 0.4 of its atom's shortest bond.", "A label such as F1 counts that element's sites, in the structure's order."], "caution": "Some of these results are doubtful; see the notes after them.", "structure": {"cell": {"a": 5.01, "b": 9.583, "c": 7.162, "beta": 110.31}, "sites": [["Cu", "4e", 0.089, 0.2446, 0.4035], ["Zn", "4e", 0.4827, 0.0088, 0.7409], ["F", "4e", 0.1327, 0.5873, 0.2008], ["F", "4e", 0.1133, 0.1935, 0.6612], ["F", "4e", 0.2391, 0.6491, 0.6446], ["F", "4e", 0.3327, 0.1044, 0.01], ["F", "4e", 0.4032, 0.1187, 0.4522]], "relaxed_in": "r²SCAN", "starting_structure": "a calculated one from the Materials Project"}, "values": {"magnetic_order": "antiferromagnetic", "kind_of_order_is_decided_in_this_method": true, "net_moment_μB_per_formula_unit": 0.0, "site_moments_μB": {"Cu": [1.17, -1.17], "F1": [0.11, -0.11], "F3": [0.11, -0.11], "F4": [0.11, -0.11], "F5": [0.1, -0.1]}, "list_of_orders": [{"order": "the ground state's order (spins opposed in all of the Cu–Cu pairs at 3.58 Å, none at 5.01 Å and all at 5.05 Å)", "energy_meV_per_magnetic_atom": -92}, {"order": "spins opposed in all of the Cu–Cu pairs at 3.58 Å, all at 5.01 Å and 1/3 at 5.05 Å", "energy_meV_per_magnetic_atom": -87}, {"order": "spins opposed in all of the Cu–Cu pairs at 3.58 Å, all at 5.01 Å and none at 5.05 Å", "energy_meV_per_magnetic_atom": -83}, {"order": "spins opposed in all of the Cu–Cu pairs at 3.58 Å, none at 5.01 Å and 2/3 at 5.05 Å", "energy_meV_per_magnetic_atom": -82}, {"order": "parallel spins", "energy_meV_per_magnetic_atom": 0}]}, "ground_state": {"method": "r²SCAN", "program": "dft", "energy_above_hull_meV_per_atom": 42}, "notes_on_the_results": {"notes": ["By their coarse meshes of k-points, the list's energies can be several meV off.", "Spins are opposed in all of the Cu–Cu pairs at 3.58 Å and in none at 5.01 Å. The spins form alternating (111) layers, 1.6 Å apart. The pairs that F bridges at over 140° are Cu–F–Cu at 3.58 Å (146°), all opposed.", "This is the lowest state found from 23 collinear starts. The list's distances and energies, per Cu, are from rougher runs with fewer k-points, on one structure close to the final one. With the two compared states relaxed and with the full k-points, this state lies 74 meV per Cu below parallel spins. The list leaves out further states, from −48 up.", "Without a U, the gap in r²SCAN of a compound with moments on an open d shell can be several times too narrow."]}}